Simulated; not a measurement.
{"series": "Core levels after adsorption of AlMe2(OiPr) on hydroxylated SiO₂", "what_changes": "its form and face", "about": "These values are gathered from the members' own records, and the series may have further members that aren't given here. A pair of members is compared in the methods that have both. The methods disagree on it if two put it in opposite orders, each by more than any stated margin, and it's otherwise too close to tell if one is within that margin. Signs are counted likewise. A percentage is null where the mean size is within the margin. Agreement between methods doesn't show that they're right.", "quantities": [{"quantity": "Al 2p3/2 binding energy from the clean face's vacuum level, in eV", "methods_and_checks": ["Plane-wave PAW DFT in VASP 6.6.1, as the difference of total energies with and without a core hole, corrected on a surface for the hole's periodic images. Each functional takes the same structure, which r²SCAN+rVV10 in our DFT code relaxed, mostly from a learned potential's proposal. Each element's binding energies are tied to one measured line, so the functionals' agreement on their size shows little, and it's their changes between members that test them. The runs have a frozen core, and on our test molecules r²SCAN's 2p shifts of Al, Si, P and S were on average 6 to 7% larger than all-electron PySCF's, by up to 0.6 eV, and some metals' were off by as large a share or more. A small shift whose initial- and final-state parts nearly cancel can be off by a larger one. A member with unlike atoms of an element gives the sort that its note names. Unless the quantity names an element, that atom can be of another element from one member to the next, as the one that binds comes first. Outside metals each face has its own zero, its vacuum level, so a change of binding energy between faces includes that of their potentials, and spectra wouldn't show it as it stands. Members can differ in their site and coverage, and their own records have the known errors."], "members": [{"member": "α-quartz SiO₂(0001) with 9.7 geminal silanols per nm²", "note": "2p3/2 of Al in AlMe2(OiPr), bonded to O and 2 C, and to O of the surface; its sort is unchecked against measurements", "r²SCAN": 78.54, "HSE06": 78.5, "PBEsol": 78.42}, {"member": "α-cristobalite SiO₂(101) with 4.9 single silanols per nm²", "note": "2p3/2 of Al in AlMe2(OiPr), bonded to O and 2 C, and to O of the surface; its sort is unchecked against measurements", "r²SCAN": 78.89, "HSE06": 78.84, "PBEsol": 78.78}, {"member": "amorphous SiO₂ with 4.1 OH per nm²", "note": "2p3/2 of Al in AlMe2(OiPr), bonded to O and 2 C, and to O of the surface; its sort is unchecked against measurements", "r²SCAN": 79.18, "HSE06": 79.14, "PBEsol": 79.04}], "agreement": {"margin": 0.1, "all methods": {"on_each_member's_sign": {"agree": 3, "disagree": 0}, "on_each_pair's_order": {"agree": 3, "disagree": 0}}, "HSE06 against r²SCAN": {"on_each_member's_sign": {"agree": 3, "disagree": 0}, "on_each_pair's_order": {"agree": 3, "disagree": 0}, "mean_difference": -0.0433, "mean_absolute_difference_as_percent_of_the_mean_size": 0.1, "mean_absolute_difference_in_changes_between_members_as_percent_of_their_mean_size": 1.6}, "PBEsol against r²SCAN": {"on_each_member's_sign": {"agree": 3, "disagree": 0}, "on_each_pair's_order": {"agree": 3, "disagree": 0}, "mean_difference": -0.123, "mean_absolute_difference_as_percent_of_the_mean_size": 0.2, "mean_absolute_difference_in_changes_between_members_as_percent_of_their_mean_size": 4.7}}}, {"quantity": "shift from free AlMe2(OiPr)'s Al bonded to O and 2 C, in eV", "methods_and_checks": ["Plane-wave PAW DFT in VASP 6.6.1, as the difference of total energies with and without a core hole, corrected on a surface for the hole's periodic images. Each functional takes the same structure, which r²SCAN+rVV10 in our DFT code relaxed, mostly from a learned potential's proposal. Each element's binding energies are tied to one measured line, so the functionals' agreement on their size shows little, and it's their changes between members that test them. The runs have a frozen core, and on our test molecules r²SCAN's 2p shifts of Al, Si, P and S were on average 6 to 7% larger than all-electron PySCF's, by up to 0.6 eV, and some metals' were off by as large a share or more. A small shift whose initial- and final-state parts nearly cancel can be off by a larger one. A member with unlike atoms of an element gives the sort that its note names. Unless the quantity names an element, that atom can be of another element from one member to the next, as the one that binds comes first. Outside metals each face has its own zero, its vacuum level, so a change of binding energy between faces includes that of their potentials, and spectra wouldn't show it as it stands. Members can differ in their site and coverage, and their own records have the known errors."], "members": [{"member": "α-quartz SiO₂(0001) with 9.7 geminal silanols per nm²", "note": "2p3/2 of Al in AlMe2(OiPr), bonded to O and 2 C, and to O of the surface; counted from free AlMe2(OiPr)'s Al bonded to O and 2 C; its sort is unchecked against measurements", "r²SCAN": -0.9, "HSE06": -0.93, "PBEsol": -0.95}, {"member": "α-cristobalite SiO₂(101) with 4.9 single silanols per nm²", "note": "2p3/2 of Al in AlMe2(OiPr), bonded to O and 2 C, and to O of the surface; counted from free AlMe2(OiPr)'s Al bonded to O and 2 C; its sort is unchecked against measurements", "r²SCAN": -0.55, "HSE06": -0.59, "PBEsol": -0.59}, {"member": "amorphous SiO₂ with 4.1 OH per nm²", "note": "2p3/2 of Al in AlMe2(OiPr), bonded to O and 2 C, and to O of the surface; counted from free AlMe2(OiPr)'s Al bonded to O and 2 C; its sort is unchecked against measurements", "r²SCAN": -0.26, "HSE06": -0.29, "PBEsol": -0.33}], "agreement": {"margin": 0.1, "all methods": {"on_each_member's_sign": {"agree": 3, "disagree": 0}, "on_each_pair's_order": {"agree": 3, "disagree": 0}}, "HSE06 against r²SCAN": {"on_each_member's_sign": {"agree": 3, "disagree": 0}, "on_each_pair's_order": {"agree": 3, "disagree": 0}, "mean_difference": -0.0333, "mean_absolute_difference_as_percent_of_the_mean_size": 5.8, "mean_absolute_difference_in_changes_between_members_as_percent_of_their_mean_size": 1.6}, "PBEsol against r²SCAN": {"on_each_member's_sign": {"agree": 3, "disagree": 0}, "on_each_pair's_order": {"agree": 3, "disagree": 0}, "mean_difference": -0.0533, "mean_absolute_difference_as_percent_of_the_mean_size": 9.4, "mean_absolute_difference_in_changes_between_members_as_percent_of_their_mean_size": 4.7}}}, {"quantity": "O 1s binding energy from the clean face's vacuum level, in eV", "methods_and_checks": ["Plane-wave PAW DFT in VASP 6.6.1, as the difference of total energies with and without a core hole, corrected on a surface for the hole's periodic images. Each functional takes the same structure, which r²SCAN+rVV10 in our DFT code relaxed, mostly from a learned potential's proposal. Each element's binding energies are tied to one measured line, so the functionals' agreement on their size shows little, and it's their changes between members that test them. The runs have a frozen core, and on our test molecules r²SCAN's 2p shifts of Al, Si, P and S were on average 6 to 7% larger than all-electron PySCF's, by up to 0.6 eV, and some metals' were off by as large a share or more. A small shift whose initial- and final-state parts nearly cancel can be off by a larger one. A member with unlike atoms of an element gives the sort that its note names. Unless the quantity names an element, that atom can be of another element from one member to the next, as the one that binds comes first. Outside metals each face has its own zero, its vacuum level, so a change of binding energy between faces includes that of their potentials, and spectra wouldn't show it as it stands. Members can differ in their site and coverage, and their own records have the known errors."], "members": [{"member": "α-quartz SiO₂(0001) with 9.7 geminal silanols per nm²", "note": "1s of O in AlMe2(OiPr), bonded to C and Al; its sort is unchecked against measurements", "r²SCAN": 536.56, "HSE06": 536.51, "PBEsol": 536.65}, {"member": "α-cristobalite SiO₂(101) with 4.9 single silanols per nm²", "note": "1s of O in AlMe2(OiPr), bonded to C and Al; its sort is unchecked against measurements", "r²SCAN": 536.86, "HSE06": 536.81, "PBEsol": 536.98}, {"member": "amorphous SiO₂ with 4.1 OH per nm²", "note": "1s of O in AlMe2(OiPr), bonded to C and Al, and to Si of the surface; its sort is unchecked against measurements", "r²SCAN": 538.7, "HSE06": 538.7, "PBEsol": 538.73}], "agreement": {"margin": 0.1, "all methods": {"on_each_member's_sign": {"agree": 3, "disagree": 0}, "on_each_pair's_order": {"agree": 3, "disagree": 0}}, "HSE06 against r²SCAN": {"on_each_member's_sign": {"agree": 3, "disagree": 0}, "on_each_pair's_order": {"agree": 3, "disagree": 0}, "mean_difference": -0.0333, "mean_absolute_difference_as_percent_of_the_mean_size": 0.0, "mean_absolute_difference_in_changes_between_members_as_percent_of_their_mean_size": 2.3}, "PBEsol against r²SCAN": {"on_each_member's_sign": {"agree": 3, "disagree": 0}, "on_each_pair's_order": {"agree": 3, "disagree": 0}, "mean_difference": 0.08, "mean_absolute_difference_as_percent_of_the_mean_size": 0.0, "mean_absolute_difference_in_changes_between_members_as_percent_of_their_mean_size": 4.2}}}, {"quantity": "shift from free AlMe2(OiPr)'s O bonded to C and Al, in eV", "methods_and_checks": ["Plane-wave PAW DFT in VASP 6.6.1, as the difference of total energies with and without a core hole, corrected on a surface for the hole's periodic images. Each functional takes the same structure, which r²SCAN+rVV10 in our DFT code relaxed, mostly from a learned potential's proposal. Each element's binding energies are tied to one measured line, so the functionals' agreement on their size shows little, and it's their changes between members that test them. The runs have a frozen core, and on our test molecules r²SCAN's 2p shifts of Al, Si, P and S were on average 6 to 7% larger than all-electron PySCF's, by up to 0.6 eV, and some metals' were off by as large a share or more. A small shift whose initial- and final-state parts nearly cancel can be off by a larger one. A member with unlike atoms of an element gives the sort that its note names. Unless the quantity names an element, that atom can be of another element from one member to the next, as the one that binds comes first. Outside metals each face has its own zero, its vacuum level, so a change of binding energy between faces includes that of their potentials, and spectra wouldn't show it as it stands. Members can differ in their site and coverage, and their own records have the known errors."], "members": [{"member": "α-quartz SiO₂(0001) with 9.7 geminal silanols per nm²", "note": "1s of O in AlMe2(OiPr), bonded to C and Al; counted from free AlMe2(OiPr)'s O bonded to C and Al; its sort is unchecked against measurements", "r²SCAN": -0.24, "HSE06": -0.24, "PBEsol": -0.27}, {"member": "α-cristobalite SiO₂(101) with 4.9 single silanols per nm²", "note": "1s of O in AlMe2(OiPr), bonded to C and Al; counted from free AlMe2(OiPr)'s O bonded to C and Al; its sort is unchecked against measurements", "r²SCAN": 0.06, "HSE06": 0.07, "PBEsol": 0.06}, {"member": "amorphous SiO₂ with 4.1 OH per nm²", "note": "1s of O in AlMe2(OiPr), bonded to C and Al, and to Si of the surface; counted from free AlMe2(OiPr)'s O bonded to C and Al; its sort is unchecked against measurements", "r²SCAN": 1.9, "HSE06": 1.96, "PBEsol": 1.81}], "agreement": {"margin": 0.1, "all methods": {"on_each_member's_sign": {"agree": 2, "disagree": 0, "too_close_to_tell": 1}, "on_each_pair's_order": {"agree": 3, "disagree": 0}}, "HSE06 against r²SCAN": {"on_each_member's_sign": {"agree": 2, "disagree": 0, "too_close_to_tell": 1}, "on_each_pair's_order": {"agree": 3, "disagree": 0}, "mean_difference": 0.0233, "mean_absolute_difference_as_percent_of_the_mean_size": 3.2, "mean_absolute_difference_in_changes_between_members_as_percent_of_their_mean_size": 2.8}, "PBEsol against r²SCAN": {"on_each_member's_sign": {"agree": 2, "disagree": 0, "too_close_to_tell": 1}, "on_each_pair's_order": {"agree": 3, "disagree": 0}, "mean_difference": -0.04, "mean_absolute_difference_as_percent_of_the_mean_size": 5.5, "mean_absolute_difference_in_changes_between_members_as_percent_of_their_mean_size": 4.2}}}, {"quantity": "C 1s binding energy from the clean face's vacuum level, in eV", "methods_and_checks": ["Plane-wave PAW DFT in VASP 6.6.1, as the difference of total energies with and without a core hole, corrected on a surface for the hole's periodic images. Each functional takes the same structure, which r²SCAN+rVV10 in our DFT code relaxed, mostly from a learned potential's proposal. Each element's binding energies are tied to one measured line, so the functionals' agreement on their size shows little, and it's their changes between members that test them. The runs have a frozen core, and on our test molecules r²SCAN's 2p shifts of Al, Si, P and S were on average 6 to 7% larger than all-electron PySCF's, by up to 0.6 eV, and some metals' were off by as large a share or more. A small shift whose initial- and final-state parts nearly cancel can be off by a larger one. A member with unlike atoms of an element gives the sort that its note names. Unless the quantity names an element, that atom can be of another element from one member to the next, as the one that binds comes first. Outside metals each face has its own zero, its vacuum level, so a change of binding energy between faces includes that of their potentials, and spectra wouldn't show it as it stands. Members can differ in their site and coverage, and their own records have the known errors."], "members": [{"member": "α-quartz SiO₂(0001) with 9.7 geminal silanols per nm²", "note": "1s of C in AlMe2(OiPr), bonded to 3 H and Al; its sort is unchecked against measurements", "r²SCAN": 288.56, "HSE06": 288.6, "PBEsol": 288.63}, {"member": "α-cristobalite SiO₂(101) with 4.9 single silanols per nm²", "note": "1s of C in AlMe2(OiPr), bonded to 3 H and Al; its sort is unchecked against measurements", "r²SCAN": 288.58, "HSE06": 288.6, "PBEsol": 288.64}, {"member": "amorphous SiO₂ with 4.1 OH per nm²", "note": "1s of C in AlMe2(OiPr), bonded to 3 H and Al; its sort is unchecked against measurements", "r²SCAN": 288.9, "HSE06": 288.94, "PBEsol": 288.95}], "agreement": {"margin": 0.1, "all methods": {"on_each_member's_sign": {"agree": 3, "disagree": 0}, "on_each_pair's_order": {"agree": 2, "disagree": 0, "too_close_to_tell": 1}}, "HSE06 against r²SCAN": {"on_each_member's_sign": {"agree": 3, "disagree": 0}, "on_each_pair's_order": {"agree": 2, "disagree": 0, "too_close_to_tell": 1}, "mean_difference": 0.0333, "mean_absolute_difference_as_percent_of_the_mean_size": 0.0, "mean_absolute_difference_in_changes_between_members_as_percent_of_their_mean_size": 5.9}, "PBEsol against r²SCAN": {"on_each_member's_sign": {"agree": 3, "disagree": 0}, "on_each_pair's_order": {"agree": 2, "disagree": 0, "too_close_to_tell": 1}, "mean_difference": 0.06, "mean_absolute_difference_as_percent_of_the_mean_size": 0.0, "mean_absolute_difference_in_changes_between_members_as_percent_of_their_mean_size": 5.9}}}, {"quantity": "shift from free AlMe2(OiPr)'s C bonded to 3 H and Al, in eV", "methods_and_checks": ["Plane-wave PAW DFT in VASP 6.6.1, as the difference of total energies with and without a core hole, corrected on a surface for the hole's periodic images. Each functional takes the same structure, which r²SCAN+rVV10 in our DFT code relaxed, mostly from a learned potential's proposal. Each element's binding energies are tied to one measured line, so the functionals' agreement on their size shows little, and it's their changes between members that test them. The runs have a frozen core, and on our test molecules r²SCAN's 2p shifts of Al, Si, P and S were on average 6 to 7% larger than all-electron PySCF's, by up to 0.6 eV, and some metals' were off by as large a share or more. A small shift whose initial- and final-state parts nearly cancel can be off by a larger one. A member with unlike atoms of an element gives the sort that its note names. Unless the quantity names an element, that atom can be of another element from one member to the next, as the one that binds comes first. Outside metals each face has its own zero, its vacuum level, so a change of binding energy between faces includes that of their potentials, and spectra wouldn't show it as it stands. Members can differ in their site and coverage, and their own records have the known errors."], "members": [{"member": "α-quartz SiO₂(0001) with 9.7 geminal silanols per nm²", "note": "1s of C in AlMe2(OiPr), bonded to 3 H and Al; counted from free AlMe2(OiPr)'s C bonded to 3 H and Al; its sort is unchecked against measurements", "r²SCAN": -1.01, "HSE06": -1.02, "PBEsol": -1.04}, {"member": "α-cristobalite SiO₂(101) with 4.9 single silanols per nm²", "note": "1s of C in AlMe2(OiPr), bonded to 3 H and Al; counted from free AlMe2(OiPr)'s C bonded to 3 H and Al; its sort is unchecked against measurements", "r²SCAN": -1.0, "HSE06": -1.01, "PBEsol": -1.03}, {"member": "amorphous SiO₂ with 4.1 OH per nm²", "note": "1s of C in AlMe2(OiPr), bonded to 3 H and Al; counted from free AlMe2(OiPr)'s C bonded to 3 H and Al; its sort is unchecked against measurements", "r²SCAN": -0.67, "HSE06": -0.68, "PBEsol": -0.73}], "agreement": {"margin": 0.1, "all methods": {"on_each_member's_sign": {"agree": 3, "disagree": 0}, "on_each_pair's_order": {"agree": 2, "disagree": 0, "too_close_to_tell": 1}}, "HSE06 against r²SCAN": {"on_each_member's_sign": {"agree": 3, "disagree": 0}, "on_each_pair's_order": {"agree": 2, "disagree": 0, "too_close_to_tell": 1}, "mean_difference": -0.01, "mean_absolute_difference_as_percent_of_the_mean_size": 1.1, "mean_absolute_difference_in_changes_between_members_as_percent_of_their_mean_size": 0.0}, "PBEsol against r²SCAN": {"on_each_member's_sign": {"agree": 3, "disagree": 0}, "on_each_pair's_order": {"agree": 2, "disagree": 0, "too_close_to_tell": 1}, "mean_difference": -0.04, "mean_absolute_difference_as_percent_of_the_mean_size": 4.5, "mean_absolute_difference_in_changes_between_members_as_percent_of_their_mean_size": 8.8}}}, {"quantity": "shift from free AlMe2(OiPr)'s C bonded to H, O and 2 C, in eV", "methods_and_checks": ["Plane-wave PAW DFT in VASP 6.6.1, as the difference of total energies with and without a core hole, corrected on a surface for the hole's periodic images. Each functional takes the same structure, which r²SCAN+rVV10 in our DFT code relaxed, mostly from a learned potential's proposal. Each element's binding energies are tied to one measured line, so the functionals' agreement on their size shows little, and it's their changes between members that test them. The runs have a frozen core, and on our test molecules r²SCAN's 2p shifts of Al, Si, P and S were on average 6 to 7% larger than all-electron PySCF's, by up to 0.6 eV, and some metals' were off by as large a share or more. A small shift whose initial- and final-state parts nearly cancel can be off by a larger one. A member with unlike atoms of an element gives the sort that its note names. Unless the quantity names an element, that atom can be of another element from one member to the next, as the one that binds comes first. Outside metals each face has its own zero, its vacuum level, so a change of binding energy between faces includes that of their potentials, and spectra wouldn't show it as it stands. Members can differ in their site and coverage, and their own records have the known errors."], "members": [{"member": "α-quartz SiO₂(0001) with 9.7 geminal silanols per nm²", "note": "1s of C in AlMe2(OiPr), bonded to H, O and 2 C; counted from free AlMe2(OiPr)'s C bonded to H, O and 2 C; its sort is unchecked against measurements", "r²SCAN": -0.33, "HSE06": -0.32, "PBEsol": -0.37}, {"member": "α-cristobalite SiO₂(101) with 4.9 single silanols per nm²", "note": "1s of C in AlMe2(OiPr), bonded to H, O and 2 C; counted from free AlMe2(OiPr)'s C bonded to H, O and 2 C; its sort is unchecked against measurements", "r²SCAN": -0.11, "HSE06": -0.1, "PBEsol": -0.13}, {"member": "amorphous SiO₂ with 4.1 OH per nm²", "note": "1s of C in AlMe2(OiPr), bonded to H, O and 2 C; counted from free AlMe2(OiPr)'s C bonded to H, O and 2 C; its sort is unchecked against measurements", "r²SCAN": 0.84, "HSE06": 0.9, "PBEsol": 0.76}], "agreement": {"margin": 0.1, "all methods": {"on_each_member's_sign": {"agree": 2, "disagree": 0, "too_close_to_tell": 1}, "on_each_pair's_order": {"agree": 3, "disagree": 0}}, "HSE06 against r²SCAN": {"on_each_member's_sign": {"agree": 2, "disagree": 0, "too_close_to_tell": 1}, "on_each_pair's_order": {"agree": 3, "disagree": 0}, "mean_difference": 0.0267, "mean_absolute_difference_as_percent_of_the_mean_size": 6.3, "mean_absolute_difference_in_changes_between_members_as_percent_of_their_mean_size": 4.3}, "PBEsol against r²SCAN": {"on_each_member's_sign": {"agree": 3, "disagree": 0}, "on_each_pair's_order": {"agree": 3, "disagree": 0}, "mean_difference": -0.0467, "mean_absolute_difference_as_percent_of_the_mean_size": 10.9, "mean_absolute_difference_in_changes_between_members_as_percent_of_their_mean_size": 5.1}}}, {"quantity": "shift from free AlMe2(OiPr)'s C bonded to 3 H and C, in eV", "methods_and_checks": ["Plane-wave PAW DFT in VASP 6.6.1, as the difference of total energies with and without a core hole, corrected on a surface for the hole's periodic images. Each functional takes the same structure, which r²SCAN+rVV10 in our DFT code relaxed, mostly from a learned potential's proposal. Each element's binding energies are tied to one measured line, so the functionals' agreement on their size shows little, and it's their changes between members that test them. The runs have a frozen core, and on our test molecules r²SCAN's 2p shifts of Al, Si, P and S were on average 6 to 7% larger than all-electron PySCF's, by up to 0.6 eV, and some metals' were off by as large a share or more. A small shift whose initial- and final-state parts nearly cancel can be off by a larger one. A member with unlike atoms of an element gives the sort that its note names. Unless the quantity names an element, that atom can be of another element from one member to the next, as the one that binds comes first. Outside metals each face has its own zero, its vacuum level, so a change of binding energy between faces includes that of their potentials, and spectra wouldn't show it as it stands. Members can differ in their site and coverage, and their own records have the known errors."], "members": [{"member": "α-quartz SiO₂(0001) with 9.7 geminal silanols per nm²", "note": "1s of C in AlMe2(OiPr), bonded to 3 H and C; counted from free AlMe2(OiPr)'s C bonded to 3 H and C; its sort is unchecked against measurements", "r²SCAN": -0.47, "HSE06": -0.46, "PBEsol": -0.51}, {"member": "α-cristobalite SiO₂(101) with 4.9 single silanols per nm²", "note": "1s of C in AlMe2(OiPr), bonded to 3 H and C; counted from free AlMe2(OiPr)'s C bonded to 3 H and C; its sort is unchecked against measurements", "r²SCAN": -0.25, "HSE06": -0.24, "PBEsol": -0.28}, {"member": "amorphous SiO₂ with 4.1 OH per nm²", "note": "1s of C in AlMe2(OiPr), bonded to 3 H and C; counted from free AlMe2(OiPr)'s C bonded to 3 H and C; its sort is unchecked against measurements", "r²SCAN": 0.27, "HSE06": 0.29, "PBEsol": 0.19}], "agreement": {"margin": 0.1, "all methods": {"on_each_member's_sign": {"agree": 3, "disagree": 0}, "on_each_pair's_order": {"agree": 3, "disagree": 0}}, "HSE06 against r²SCAN": {"on_each_member's_sign": {"agree": 3, "disagree": 0}, "on_each_pair's_order": {"agree": 3, "disagree": 0}, "mean_difference": 0.0133, "mean_absolute_difference_as_percent_of_the_mean_size": 4.0, "mean_absolute_difference_in_changes_between_members_as_percent_of_their_mean_size": 1.4}, "PBEsol against r²SCAN": {"on_each_member's_sign": {"agree": 3, "disagree": 0}, "on_each_pair's_order": {"agree": 3, "disagree": 0}, "mean_difference": -0.05, "mean_absolute_difference_as_percent_of_the_mean_size": 15.2, "mean_absolute_difference_in_changes_between_members_as_percent_of_their_mean_size": 6.8}}}, {"quantity": "shift from the substrate's own line, of a surface atom that the species has changed, in eV", "methods_and_checks": ["Plane-wave PAW DFT in VASP 6.6.1, as the difference of total energies with and without a core hole, corrected on a surface for the hole's periodic images. Each functional takes the same structure, which r²SCAN+rVV10 in our DFT code relaxed, mostly from a learned potential's proposal. Each element's binding energies are tied to one measured line, so the functionals' agreement on their size shows little, and it's their changes between members that test them. The runs have a frozen core, and on our test molecules r²SCAN's 2p shifts of Al, Si, P and S were on average 6 to 7% larger than all-electron PySCF's, by up to 0.6 eV, and some metals' were off by as large a share or more. A small shift whose initial- and final-state parts nearly cancel can be off by a larger one. A member with unlike atoms of an element gives the sort that its note names. Unless the quantity names an element, that atom can be of another element from one member to the next, as the one that binds comes first. Outside metals each face has its own zero, its vacuum level, so a change of binding energy between faces includes that of their potentials, and spectra wouldn't show it as it stands. Members can differ in their site and coverage, and their own records have the known errors."], "members": [{"member": "α-quartz SiO₂(0001) with 9.7 geminal silanols per nm²", "note": "1s of surface O bonded to H and Si, and to Al of the species; its sort is unchecked against measurements", "r²SCAN": 1.0, "HSE06": 1.0, "PBEsol": 0.92}, {"member": "α-cristobalite SiO₂(101) with 4.9 single silanols per nm²", "note": "1s of surface O bonded to H and Si, and to Al of the species; its sort is unchecked against measurements", "r²SCAN": 1.96, "HSE06": 1.96, "PBEsol": 1.87}, {"member": "amorphous SiO₂ with 4.1 OH per nm²", "note": "2p3/2 of surface Si bonded to 4 O, and to O of the species; its sort is unchecked against measurements", "r²SCAN": 0.44, "HSE06": 0.45, "PBEsol": 0.42}], "agreement": {"margin": 0.1, "all methods": {"on_each_member's_sign": {"agree": 3, "disagree": 0}, "on_each_pair's_order": {"agree": 3, "disagree": 0}}, "HSE06 against r²SCAN": {"on_each_member's_sign": {"agree": 3, "disagree": 0}, "on_each_pair's_order": {"agree": 3, "disagree": 0}, "mean_difference": 0.00333, "mean_absolute_difference_as_percent_of_the_mean_size": 0.3, "mean_absolute_difference_in_changes_between_members_as_percent_of_their_mean_size": 0.7}, "PBEsol against r²SCAN": {"on_each_member's_sign": {"agree": 3, "disagree": 0}, "on_each_pair's_order": {"agree": 3, "disagree": 0}, "mean_difference": -0.0633, "mean_absolute_difference_as_percent_of_the_mean_size": 5.6, "mean_absolute_difference_in_changes_between_members_as_percent_of_their_mean_size": 4.6}}}]}